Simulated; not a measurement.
{"formula": "AgAsSe", "space_group": "P2_1", "property": "surface energy and work function", "of": {"face": "(0 0 1)", "termination": "Ag, with Se at 0.60 Å beneath it as cut"}, "method": {"name": "r²SCAN on a slab", "program": "dft", "known_error": "In our r²SCAN tests, work functions were 0.2 eV too low on average and up to 0.7 (37 faces of 16 crystals), and five elements' mean surface energies within 21% of measurement; compounds' are untested."}, "notes": ["The surface stress is rough: in our test on one face of a metal, it went from 0.8 to 1.9 N/m with the mesh and the thickness.", "The cut breaks 10.9 Ag–Ag (2.94 Å) and 10.9 Ag–Se (2.76 Å) bonds per nm², for the two new faces together.", "The slab is bare and stoichiometric. A learned potential (PET-OMat) chose its cut and starting positions, from which r²SCAN relaxed it, with its middle held. A reconstruction may have been missed, and no other thickness was tried.", "The remaining notes are on the crystal's structure and ground state.", "r²SCAN puts Cu's and Ag's filled d levels too high, so such a compound's gap is typically 0.6 to 1.1 eV too narrow, and can close."], "caution": "Some of these results are doubtful; see the notes after them.", "values": {"surface_energy_J_per_m2": 0.25, "work_function_eV": null, "tensile_surface_stress_averaged_over_directions_N_per_m": 0.6, "outer_atoms_move_out_from_slab_middle_A": {"Ag": -0.61}}, "structure": {"cell": {"a": 4.782, "b": 3.822, "c": 7.853, "beta": 90.83}, "sites": [["Ag", "2a", 0.1452, 0, 0.3898], ["As", "2a", 0.329, 0.1382, 0.9854], ["Se", "2a", 0.3526, 0.2912, 0.6868]], "relaxed_in": "r²SCAN", "starting_structure": "a calculated one from the Alexandria database", "slab": {"atoms": 12, "thickness_A": 15.7, "surface_cell": {"a": 3.82, "b": 4.78, "gamma": 90.0}}}, "ground_state": {"method": "r²SCAN", "program": "dft", "energy_above_hull_meV_per_atom": 84, "magnetic_order": "none"}, "notes_on_the_results": {"notes": ["The crystal has next to no gap, but the slab has one of 0.51 eV, and its Fermi level is taken at the middle of that. So its levels are unreliable, and aren't given as values.", "The atoms of so soft a crystal can stay where the learned potential left them, with forces under the limit, so the outer atoms' moves are unsure.", "The remaining notes are on the crystal's structure and ground state.", "Another structure of this formula, one from the Materials Project in space group Pnma, lies 53 meV per atom below the crystal."]}, "run_times": {"this_property": ["The learned potential PET-OMat, first guess at the structure, which DFT may not use (6 atoms): 9 s on 4 vCPUs (AMD EPYC).", "The learned potential PET-OMat, screening and relaxations of candidate slabs, 3 runs (at most 112 atoms): from 52 s (1 face) to 5.1 min (14 faces) on 16 vCPUs (AMD EPYC), summing to 7.0 min.", "r²SCAN relaxation in a fixed cell, 3 runs (cell with vacuum): from 26 s (12 atoms, 80 k-points, 5 steps) to 2.3 min (24 atoms, 40 k-points, 11 steps) on 16 vCPUs (AMD EPYC), summing to 3.4 min.", "r²SCAN single point, 6 runs: from 15 s (6 atoms, 1,470 k-points) to 75 s (24 atoms, 90 k-points, cell with vacuum) on 16 vCPUs (AMD EPYC), summing to 3.4 min.", "r²SCAN single point with band energies, 3 runs (cell with vacuum): from 30 s (12 atoms, 180 k-points, bands at 33 k-points) to 74 s (24 atoms, 90 k-points, bands at 21 k-points) on 16 vCPUs (AMD EPYC), summing to 2.5 min.", "Together these used 4.3 vCPU-hours.", "These runs were for 3 cuts of its faces together."]}}